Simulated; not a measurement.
{"step": "IrCp(CO)2* → IrCp(CO)* + CO*", "abbreviations": {"Cp": "cyclopentadienyl, C5H5"}, "face": "Ir(100)", "about": "Part of a network of reactions for the thermal atomic layer deposition of Ir on itself. The slab was cut from the crystal at rev-vdW-DF2's lattice (a = 3.859 Å), and is 7.7 Å thick, with its lowest 60% of atoms held. In rev-vdW-DF2 its surface energy is 22% above that of the lowest face that was tried, (111). In rev-vdW-DF2's tests of this slab with Cl, CO and an adatom, a finer k-mesh than the energies' moved an energy of adsorption by up to 0.009 eV (0.5%), a wider cell (where the site was the same) by 0.02 eV (0.9%), and more held layers by 0.06 eV (3.3%), where the percentages are of those energies' mean size. This face is as it was cut. A real clean Ir(100) takes on a denser, nearly hexagonal top layer, which many adsorbates undo, and which wasn't calculated.", "method": "Plane-wave PAW DFT in our DFT code. rev-vdW-DF2 made the structures and vibrations, from starts that learned potentials proposed, and r²SCAN+rVV10, optB88-vdW and RPBE are single points on those structures. optB88-vdW is close kin to rev-vdW-DF2, so their agreement shows little, and RPBE has no dispersion, so it binds large fragments too weakly. A star marks what is adsorbed. Each fragment is alone in its cell on a clean face, where a film that grows is crowded and rough. Energies are electronic, with no zero-point energy unless they say so. The slab is Ir125, with its lowest 75 atoms held, in a cell of 1.86 nm² by 25 Å, with a dipole correction. Its k-mesh is 2×2 shifted for structures and 3×3 shifted for energies, which are extrapolated from a Gaussian smearing of 0.2 eV. Each energy had a search for lower electronic states. rev-vdW-DF2's also tested for a magnet, and the other methods have spin only where it found one. Wavenumbers are with the slab held still, so by the reduced mass the stretch of a bond to one of its atoms is too low, by up to about half where that atom is much the lighter. Reactants and products are each at their lowest found, and apart, from runs that aren't among those timed here. For a metal complex that any cycle doses, a whole silane, H2, O2, O3 and N2O, that is only among the forms in which it lands from the gas. Free molecules and solids were relaxed in rev-vdW-DF2 too, in cells and meshes of their own, and each method has one cutoff for them and the slab. Atoms count as bonded within 1.22 times the sum of their covalent radii plus 0.1 Å, and hollows of different stacking aren't told apart.", "search": "The learned potential PET-MAD began 18 scans and 40 guesses with the bonds half made, and refined the lowest, which it also tried at 24 other places. Another learned potential climbed from 32 copies of the lowest tops. DFT tried 1 of the lowest paths, and a lower one may exist. Moves between sites and conformers are taken to be faster than the step. One calculator jumped between all these structures, which is the likely cause of any warning on its trajectory's energy.", "known_errors": ["Against 15 barriers of small molecules on Ru, Rh, Ir and NiAl, derived from measurements (three are those of functionals that match molecular beams, one of them RPBE), the mean absolute error was 0.41 eV (46% of the mean size) in rev-vdW-DF2, 0.50 (55%) in r²SCAN+rVV10, 0.35 (39%) in optB88-vdW and 0.16 (18%) in RPBE. On average rev-vdW-DF2 put the 7 from the gas 0.56 eV (77%) too low, the 5 splittings on the surface 0.29 eV (31%) too low and the 3 recombinations 0.28 eV (22%) too high. In rev-vdW-DF2, 29 differences between them of over 0.2 eV (0.87 on average) were 58% off, and 86% had the right sign. So rev-vdW-DF2 missed our pass mark (0.2 eV and 25%, with differences under 50% off and 85% right in sign). RPBE met it. Trends between faces are barely tested. No measured case had a halogen, a precursor or a large ligand, or was on Mo or a silicide.", "In all 26 whole reactions that were checked against tabulated enthalpies (of metal halides, carbonyls and RuO₄), all four methods put the way from the gaseous precursor to the film too far uphill, by a mean 1.6 to 1.9 eV a molecule (47% to 57% of the mean size). Their spread doesn't show this error, and how it's shared among the steps is unknown.", "A random 162 steps were searched again on PET-MAD alone, about three times as hard and from another seed. In rev-vdW-DF2 its top was over 0.1 eV lower (about 14% of a typical barrier) in 24, and that much higher in 11. Only 10 of the lower ones were converged saddles that lead to the products, and those were at most 0.5 eV lower.", "As a test of the program alone, VASP made r²SCAN+rVV10 single points on the same structures for 1099 steps of smaller fragments without spin. Its barriers differed from our DFT code's by a mean 0.004 eV (0.6% of their mean size), and by at most 0.03."], "outcome": "On the lowest proposed path DFT found no saddle, and its start relaxed straight to the products. The top is no stationary point: DFT relaxed it with its reacting coordinates held where PET-MAD's path was highest, and with springs on any other bond within the adsorbate that was about to part.", "top_above_the_reactants_eV": {"rev-vdW-DF2": 0.11, "r²SCAN+rVV10": 0.06, "optB88-vdW": 0.1, "RPBE": 0.11, "range": "0.05 eV, of values near zero (0.05 eV without RPBE)"}, "top_above_the_free_molecule_eV": {"rev-vdW-DF2": -4.59, "r²SCAN+rVV10": -5.22, "optB88-vdW": -4.43, "RPBE": -2.38, "range": "2.84 eV, 68% of their mean size (0.79 eV without RPBE)", "signs": "agree"}, "reaction_energy_eV": {"rev-vdW-DF2": -0.41, "r²SCAN+rVV10": -0.47, "optB88-vdW": -0.45, "RPBE": -0.52, "range": "0.11 eV, 24% of their mean size (0.06 eV without RPBE)", "signs": "agree"}, "rates": {"about": "By transition-state theory, at kT/h over the highest in free energy of the top and the two sides, with no tunnelling, diffusion or count of equivalent paths. Where two fragments meet, a constant is per site, and is to be multiplied by both coverages. The adsorbate's atoms vibrate harmonically on a rigid slab, with imaginary modes and those under 50 cm⁻¹ raised to that, which understates the entropy of what is loosely bound.", "°C": [200, 300, 400], "forward": {"rev-vdW-DF2_zero_point_change_to_the_top_eV": -0.01, "rev-vdW-DF2_prefactor_over_the_top_at_300_°C_per_s": "4.8e+12", "log10_rate_constant_per_s": {"rev-vdW-DF2": [11.6, 11.8, 12.0], "r²SCAN+rVV10": [12.1, 12.2, 12.3], "optB88-vdW": [11.8, 11.9, 12.1], "RPBE": [11.6, 11.8, 12.0], "range": [0.5, 0.4, 0.3], "range_without_RPBE": [0.5, 0.4, 0.3]}}, "backward": {"rev-vdW-DF2_zero_point_change_to_the_top_eV": -0.01, "rev-vdW-DF2_prefactor_over_the_top_at_300_°C_per_s": "1.4e+12", "log10_rate_constant_per_s": {"rev-vdW-DF2": [6.7, 7.7, 8.3], "r²SCAN+rVV10": [6.6, 7.6, 8.3], "optB88-vdW": [6.4, 7.4, 8.1], "RPBE": [5.5, 6.7, 7.5], "range": [1.2, 1.0, 0.8], "range_without_RPBE": [0.3, 0.3, 0.2]}}, "from_the_gas": {"about": "Of an ideal gas that is trapped at every collision, and then either leaves or takes this step, on 15 sites a nm².", "collisions_per_site_and_s_at_10_Pa": [4600.0, 4100.0, 3800.0], "log10_chance_per_collision": {"rev-vdW-DF2": [0.0, 0.0, 0.0], "r²SCAN+rVV10": [0.0, 0.0, 0.0], "optB88-vdW": [0.0, 0.0, 0.0], "RPBE": [0.0, 0.0, 0.0], "range": [0.0, 0.0, 0.0], "range_without_RPBE": [0.0, 0.0, 0.0]}}}, "in_rev-vdW-DF2": {"apart": {"IrCp(CO)2*": "Ir to 4 Ir; C to 1 Ir (×5)", "IrCp(CO)*": "Ir to 4 Ir; C to 1 Ir (×4)", "CO*": "C to 1 Ir"}, "along_the_path": {"top": {"eV_against_the_top_on_the_structures_mesh": 0.0, "parting_Ir1–C14_Å": 2.87, "bonded": "Ir to 4 Ir; C to 1 Ir (×5)"}, "after": {"eV_against_the_top_on_the_structures_mesh": 0.0, "parting_Ir1–C14_Å": 2.91, "bonded": "Ir to 4 Ir; C to 1 Ir (×5)"}}, "at_the_top": {"bonds_to_the_slab_Å": {"Ir1–Ir(s)": [2.56, 2.61, 2.67, 2.73], "C4–Ir(s)": [2.25], "C6–Ir(s)": [2.12], "C8–Ir(s)": [2.12], "C10–Ir(s)": [2.25], "C14–Ir(s)": [1.88]}, "own_bonds_Å": {"Ir1–C2": 2.05, "C2–C4": 1.51, "C4–C6": 1.5, "C6–C8": 1.5, "C2–C10": 1.5, "C8–C10": 1.49, "Ir1–C12": 1.85, "C12–O13": 1.16, "C14–O15": 1.17}, "bader_charge_e": -0.27, "bader_charges_e": {"Ir1": 0.3, "C2": -0.09, "C4": -0.1, "C6": -0.1, "C8": -0.1, "C10": -0.09, "C12": 0.93, "O13": -1.09, "C14": 0.89, "O15": -1.09}, "work_function_eV": {"clean": 5.81, "with_it": 5.4}, "d_band_centre_of_the_bonded_atoms_when_clean_eV": -2.03, "largest_move_of_a_slab_atom_Å": 0.23, "wavenumbers_cm-1": "75i 41 61 62 94 123 131 146 202 221 263 342 376 381 417 458 476 492 507 612 619 724 742 829 865 890 905 908 923 950 963 992 1009 1168 1181 1204 1241 1276 1924 1974 2913 2984 2998 3038 3046", "structure_Å": "Ir1 0.00 0.00 1.84; C2 -1.83 -0.04 2.76; H3 -1.69 -0.08 3.85; C4 -2.49 1.21 2.23; H5 -2.30 2.16 2.74; C6 -3.94 0.86 2.01; H7 -4.68 1.41 2.61; C8 -4.03 -0.64 2.01; H9 -4.85 -1.10 2.58; C10 -2.65 -1.16 2.19; H11 -2.55 -2.16 2.64; C12 0.88 -0.96 3.15; O13 1.42 -1.55 4.00; C14 1.55 2.41 1.82; O15 1.72 2.78 2.92; Ir(s) -1.64 -1.33 0.19; Ir(s) -1.59 1.47 0.18; Ir(s) 1.25 -1.32 0.02; Ir(s) 1.28 1.56 0.17; Ir(s) -4.27 1.46 0.00; Ir(s) -4.30 -1.25 0.00"}}, "notes": ["Whatever has over nine atoms other than H is in a wider cell than the rest. Each energy is taken against its own cell's clean slab."], "doubts": ["Some of these results are doubtful; see the notes after them."], "notes_on_the_results": {"doubts": ["IrCp(CO)2* has a ring that lies on the slab, and holds its Ir by only one carbon, so it's well on the way to splitting.", "IrCp(CO)* has a ring that lies on the slab, and holds its Ir by only one carbon, so it's well on the way to splitting.", "On PET-MAD the molecule broke as it landed in 70 of 112 tries, so it probably also has a faster way to split than this one."]}, "run_times": ["a search for a fragment's poses with the learned potential PET-MAD (140 atoms): 2,333 s on 16 vCPUs (AMD EPYC).", "a search for a step's saddles with the learned potential PET-MAD (140 atoms): 1,901 s on 16 vCPUs (Intel Xeon).", "rev-vdW-DF2 search for a saddle and its ends in our DFT code, with the learned potential PET-MAD choosing the steps, 2 runs (140 atoms): 2,045 to 3,209 s each on 16 vCPUs (Intel Xeon).", "rev-vdW-DF2 relaxation of a slab in our DFT code (125 atoms): 186 s on 16 vCPUs (Intel Xeon).", "a run of our DFT code that needed more memory, 2 runs (125 to 140 atoms): 433 to 450 s each on 16 vCPUs (Intel Xeon).", "rev-vdW-DF2 single point on a slab in our DFT code, with a search for lower electronic states, 2 runs (125 to 140 atoms): 863 to 1,467 s each on 32 vCPUs (Intel Xeon).", "r²SCAN+rVV10 single point on a slab in our DFT code, with a search for lower electronic states, 2 runs (125 to 140 atoms): 405 to 526 s each on 16 vCPUs (AMD EPYC).", "optB88-vdW single point on a slab in our DFT code, with a search for lower electronic states, 2 runs (125 to 140 atoms): 155 to 196 s each on 16 vCPUs (AMD EPYC).", "RPBE single point on a slab in our DFT code, with a search for lower electronic states, 2 runs (125 to 140 atoms): 139 to 231 s each on 16 vCPUs (AMD EPYC, Intel Xeon).", "rev-vdW-DF2 single point on a slab in our DFT code, with a search for lower electronic states (125 atoms): 291 s on 16 vCPUs (Intel Xeon).", "searches for saddles and their ends with a learned potential, and not DFT (140 atoms): 27 s on one shared H100.", "rev-vdW-DF2 force constants of an adsorbate by finite differences in our DFT code, 3 runs (140 atoms): 1,137 to 1,588 s each on 16 vCPUs (AMD EPYC)."]}